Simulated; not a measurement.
{"formula": "Ge7Si9", "space_group": "P1", "property": "electric field gradients and quadrupole couplings", "method": {"name": "r²SCAN", "program": "dft", "known_error": "In our tests on 74 crystals, 83 quadrupole couplings of various elements lay typically 10% from the measured ones, and within 25% four times in five, though small ones can be far off."}, "notes": ["The gradients are for atoms at rest. Vzz is the tensor's principal value of largest size. A coupling is the size of eQVzz/h, for the isotope's tabulated quadrupole moment Q (Stone, IAEA, INDC(NDS)-0833, 2021). A site's number counts its element's sites in the structure's order."], "caution": "Some of these results are doubtful; see the notes after them.", "structure": {"cell": {"a": 7.827, "b": 7.831, "c": 11.07, "alpha": 90, "beta": 89.99, "gamma": 90}, "sites": [["Ge", "1a", 0, 0, 0], ["Ge", "1a", 0.0003, 0.4942, 0.4994], ["Ge", "1a", 0.2482, 0.494, 0.1236], ["Ge", "1a", 0.2503, 0.7521, 0.2481], ["Ge", "1a", 0.252, 0.4981, 0.6296], ["Ge", "1a", 0.4953, 0.2483, 0.3771], ["Ge", "1a", 0.4953, 0.7504, 0.8791], ["Ge", "1a", 0.4992, 0.7494, 0.3796], ["Ge", "1a", 0.7463, 0.4941, 0.627], ["Ge", "1a", 0.748, 0.7494, 0.2465], ["Ge", "1a", 0.75, 0.0039, 0.6256], ["Ge", "1a", 0.7519, 0.2483, 0.249], ["Ge", "1a", 0.7519, 0.7495, 0.7528], ["Ge", "1a", 0.9991, 0.7532, 0.3768], ["Si", "1a", 0.0028, 0.0035, 0.502], ["Si", "1a", 0.0027, 0.2447, 0.3744], ["Si", "1a", 0.0027, 0.7469, 0.8764], ["Si", "1a", 0.2466, 0.2457, 0.2506], ["Si", "1a", 0.2465, 0.752, 0.7517], ["Si", "1a", 0.2483, 0.0001, 0.6282], ["Si", "1a", 0.2499, 0.246, 0.7538], ["Si", "1a", 0.2518, 0.0035, 0.1251], ["Si", "1a", 0.4957, 0, 0.5045], ["Si", "1a", 0.4984, 0.0037, 0.0024], ["Si", "1a", 0.498, 0.4978, 0.5021], ["Si", "1a", 0.4991, 0.2478, 0.8766], ["Si", "1a", 0.5008, 0.4945, 1.0001], ["Si", "1a", 0.7465, 0, 0.1228], ["Si", "1a", 0.7483, 0.2483, 0.7551], ["Si", "1a", 0.7499, 0.4978, 0.1213], ["Si", "1a", 0.9975, 0.498, 0.9975], ["Si", "1a", 0.9992, 0.2511, 0.8742]], "relaxed_in": "r²SCAN", "starting_structure": "a calculated one from the Open Quantum Materials Database"}, "values": {"sites": {"Ge1": {"Vzz_1e21_V_per_m2": -0.155, "asymmetry": 0.38, "Vzz_axis": "towards a neighbouring Si", "isotope": "73Ge", "quadrupole_coupling_size_MHz": 0.736, "highest_NQR_line_MHz": 0.121}, "Ge2": {"Vzz_1e21_V_per_m2": -2.02, "asymmetry": 0.11, "Vzz_axis": "towards a neighbouring Si", "isotope": "73Ge", "quadrupole_coupling_size_MHz": 9.59, "highest_NQR_line_MHz": 1.6}, "Ge3": {"Vzz_1e21_V_per_m2": 1.99, "asymmetry": 0.22, "Vzz_axis": "towards a neighbouring Ge", "isotope": "73Ge", "quadrupole_coupling_size_MHz": 9.43, "highest_NQR_line_MHz": 1.57}, "Ge4": {"Vzz_1e21_V_per_m2": -1.9, "asymmetry": 0.55, "Vzz_axis": "towards a neighbouring Si", "isotope": "73Ge", "quadrupole_coupling_size_MHz": 8.99, "highest_NQR_line_MHz": 1.46}, "Ge5": {"Vzz_1e21_V_per_m2": 1.92, "asymmetry": 0.56, "Vzz_axis": "towards a neighbouring Ge", "isotope": "73Ge", "quadrupole_coupling_size_MHz": 9.08, "highest_NQR_line_MHz": 1.47}, "Ge6": {"Vzz_1e21_V_per_m2": 2.62, "asymmetry": 0.18, "Vzz_axis": "towards a neighbouring Ge", "isotope": "73Ge", "quadrupole_coupling_size_MHz": 12.4, "highest_NQR_line_MHz": 2.07}, "Ge7": {"Vzz_1e21_V_per_m2": 1.79, "asymmetry": 0.08, "Vzz_axis": "towards a neighbouring Ge", "isotope": "73Ge", "quadrupole_coupling_size_MHz": 8.48, "highest_NQR_line_MHz": 1.41}, "Ge8": {"Vzz_1e21_V_per_m2": -1.82, "asymmetry": 0.99, "isotope": "73Ge", "quadrupole_coupling_size_MHz": 8.64, "highest_NQR_line_MHz": 1.32}, "Ge9": {"Vzz_1e21_V_per_m2": -2.33, "asymmetry": 0.97, "Vzz_axis": "at 31° to its shortest bond (to Si)", "isotope": "73Ge", "quadrupole_coupling_size_MHz": 11.1, "highest_NQR_line_MHz": 1.69}, "Ge10": {"Vzz_1e21_V_per_m2": -1.88, "asymmetry": 0.82, "Vzz_axis": "at 21° to its shortest bond (to Si)", "isotope": "73Ge", "quadrupole_coupling_size_MHz": 8.91, "highest_NQR_line_MHz": 1.4}, "Ge11": {"Vzz_1e21_V_per_m2": 1.89, "asymmetry": 0.37, "Vzz_axis": "towards a neighbouring Ge", "isotope": "73Ge", "quadrupole_coupling_size_MHz": 8.94, "highest_NQR_line_MHz": 1.47}, "Ge12": {"Vzz_1e21_V_per_m2": 2.43, "asymmetry": 0.36, "Vzz_axis": "towards a neighbouring Ge", "isotope": "73Ge", "quadrupole_coupling_size_MHz": 11.5, "highest_NQR_line_MHz": 1.9}, "Ge13": {"Vzz_1e21_V_per_m2": -2.16, "asymmetry": 0.27, "Vzz_axis": "towards a neighbouring Si", "isotope": "73Ge", "quadrupole_coupling_size_MHz": 10.2, "highest_NQR_line_MHz": 1.7}, "Ge14": {"Vzz_1e21_V_per_m2": -1.59, "asymmetry": 0.52, "Vzz_axis": "towards a neighbouring Si", "isotope": "73Ge", "quadrupole_coupling_size_MHz": 7.54, "highest_NQR_line_MHz": 1.23}, "Si1": {"Vzz_1e21_V_per_m2": -0.8, "asymmetry": 0.78}, "Si2": {"Vzz_1e21_V_per_m2": -0.9, "asymmetry": 0.93}, "Si3": {"Vzz_1e21_V_per_m2": -0.8, "asymmetry": 0.99}, "Si4": {"Vzz_1e21_V_per_m2": -0.95, "asymmetry": 0.86}, "Si5": {"Vzz_1e21_V_per_m2": -0.83, "asymmetry": 0.88}, "Si6": {"Vzz_1e21_V_per_m2": -0.076, "asymmetry": 0.17}, "Si7": {"Vzz_1e21_V_per_m2": 0.64, "asymmetry": 0.12}, "Si8": {"Vzz_1e21_V_per_m2": -0.91, "asymmetry": 0.96}, "Si9": {"Vzz_1e21_V_per_m2": -0.62, "asymmetry": 0.03}, "Si10": {"Vzz_1e21_V_per_m2": 0.91, "asymmetry": 0.17}, "Si11": {"Vzz_1e21_V_per_m2": 0.098, "asymmetry": 0.89}, "Si12": {"Vzz_1e21_V_per_m2": 0.162, "asymmetry": 0.55}, "Si13": {"Vzz_1e21_V_per_m2": 0.8, "asymmetry": 0.89}, "Si14": {"Vzz_1e21_V_per_m2": -0.81, "asymmetry": 0.36}, "Si15": {"Vzz_1e21_V_per_m2": 0.56, "asymmetry": 0.96}, "Si16": {"Vzz_1e21_V_per_m2": -0.79, "asymmetry": 0.9}, "Si17": {"Vzz_1e21_V_per_m2": 0.77, "asymmetry": 0.22}, "Si18": {"Vzz_1e21_V_per_m2": 0.79, "asymmetry": 0.13}}}, "ground_state": {"method": "r²SCAN", "program": "dft", "energy_above_hull_meV_per_atom": 9, "magnetic_order": "none"}, "notes_on_the_results": {"notes": ["By Löwdin's projections, Ge12's p orbital along the axis of Vzz holds 0.91 electrons, and the two across it 0.93 each on average; Ge6's p orbital along the axis of Vzz holds 0.91 electrons, and the two across it 0.94 each on average; Ge9's p orbital along the axis of Vzz holds 0.94 electrons, and the two across it 0.91 each on average. These counts move charge from anions to cations, so they compare only between sites with like neighbours, and to about 0.03 electron. In our tests an imbalance of under 0.2 electron followed the gradient poorly.", "Where the asymmetry is near 1, Vzz's sign and axis say little.", "The remaining notes are on the crystal's structure and ground state.", "At its size, the gap in r²SCAN is typically 20 to 40% too narrow, by our tests, and can be under half the real one."]}, "run_times": {"this_property": ["r²SCAN single point with electric field gradients (32 atoms, 64 k-points): 44 s on 16 vCPUs (AMD EPYC).", "r²SCAN single point (32 atoms, 64 k-points): 55 s on 16 vCPUs (AMD EPYC).", "Together these used 26 vCPU-minutes."]}}